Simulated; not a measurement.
{"series": "Competing phases: rutile TiO₂ with 4 M for Ti and 8 Ta for Ti in 12 formula units, in the lowest arrangement found, stress-free", "what_changes": "M", "about": "These values are gathered from the members' own records, and the series may have further members that aren't given here. A pair of members is compared in the methods that have both. The methods disagree on it if two put it in opposite orders, each by more than any stated margin, and it's otherwise too close to tell if one is within that margin. Signs are counted likewise. A percentage is null where the mean size is within the margin. Agreement between methods doesn't show that they're right.", "quantities": [{"quantity": "the anatase phase's energy over the rutile one's, in meV per formula unit", "methods_and_checks": ["DFT in VASP at 0 K, in small ordered cells, from structures that the learned potential PET-MAD proposed. Each functional has its own relaxations, but for HSE06, which is on the r²SCAN+rVV10 structures. Of the checks against measurements that bear on such cells, r²SCAN+rVV10 passed none and missed 1, as the members' records say. A doped cell is one arrangement in one shape of cell, either of which can decide the sign of a change. Every method here puts undoped anatase, brookite and α-PbO₂-type TiO₂ below rutile, though all three are measured to lie above it."], "members": [{"member": "Mg", "note": "As the cell repeats, its added Ta and Mg atoms form an endless network of sites under 4.7 Å apart.", "r²SCAN+rVV10": 117.2, "PBEsol": 56.5, "LDA": 94.2, "HSE06": 23.1}, {"member": "Zn", "note": "As the cell repeats, its added Ta and Zn atoms form an endless network of sites under 4.7 Å apart.", "r²SCAN+rVV10": 137.0, "PBEsol": 65.2, "LDA": 106.7, "HSE06": 29.4}], "agreement": {"margin": 1.5, "all methods": {"on_each_member's_sign": {"agree": 2, "disagree": 0}, "on_each_pair's_order": {"agree": 1, "disagree": 0}}, "PBEsol against r²SCAN+rVV10": {"on_each_member's_sign": {"agree": 2, "disagree": 0}, "on_each_pair's_order": {"agree": 1, "disagree": 0}, "mean_difference": -66.2, "mean_absolute_difference_as_percent_of_the_mean_size": 52.1, "mean_absolute_difference_in_changes_between_members_as_percent_of_their_mean_size": 56.1}, "LDA against r²SCAN+rVV10": {"on_each_member's_sign": {"agree": 2, "disagree": 0}, "on_each_pair's_order": {"agree": 1, "disagree": 0}, "mean_difference": -26.6, "mean_absolute_difference_as_percent_of_the_mean_size": 21.0, "mean_absolute_difference_in_changes_between_members_as_percent_of_their_mean_size": 36.9}, "HSE06 against r²SCAN+rVV10": {"on_each_member's_sign": {"agree": 2, "disagree": 0}, "on_each_pair's_order": {"agree": 1, "disagree": 0}, "mean_difference": -101.0, "mean_absolute_difference_as_percent_of_the_mean_size": 79.3, "mean_absolute_difference_in_changes_between_members_as_percent_of_their_mean_size": 68.2}}}, {"quantity": "the α-PbO₂-type phase's energy over the rutile one's, in meV per formula unit", "methods_and_checks": ["DFT in VASP at 0 K, in small ordered cells, from structures that the learned potential PET-MAD proposed. Each functional has its own relaxations, but for HSE06, which is on the r²SCAN+rVV10 structures. Of the checks against measurements that bear on such cells, r²SCAN+rVV10 passed none and missed 1, as the members' records say. A doped cell is one arrangement in one shape of cell, either of which can decide the sign of a change. Every method here puts undoped anatase, brookite and α-PbO₂-type TiO₂ below rutile, though all three are measured to lie above it."], "members": [{"member": "Mg", "note": "As the cell repeats, its added Ta and Mg atoms form an endless network of sites under 4.7 Å apart.", "r²SCAN+rVV10": 30.4, "PBEsol": 31.4, "LDA": 29.9, "HSE06": 38.0}, {"member": "Zn", "note": "As the cell repeats, its added Ta and Zn atoms form an endless network of sites under 4.7 Å apart.", "r²SCAN+rVV10": 20.3, "PBEsol": 24.0, "LDA": 19.1, "HSE06": 31.6}], "agreement": {"margin": 1.5, "all methods": {"on_each_member's_sign": {"agree": 2, "disagree": 0}, "on_each_pair's_order": {"agree": 1, "disagree": 0}}, "PBEsol against r²SCAN+rVV10": {"on_each_member's_sign": {"agree": 2, "disagree": 0}, "on_each_pair's_order": {"agree": 1, "disagree": 0}, "mean_difference": 2.35, "mean_absolute_difference_as_percent_of_the_mean_size": 9.3, "mean_absolute_difference_in_changes_between_members_as_percent_of_their_mean_size": 26.7}, "LDA against r²SCAN+rVV10": {"on_each_member's_sign": {"agree": 2, "disagree": 0}, "on_each_pair's_order": {"agree": 1, "disagree": 0}, "mean_difference": -0.85, "mean_absolute_difference_as_percent_of_the_mean_size": 3.4, "mean_absolute_difference_in_changes_between_members_as_percent_of_their_mean_size": 6.9}, "HSE06 against r²SCAN+rVV10": {"on_each_member's_sign": {"agree": 2, "disagree": 0}, "on_each_pair's_order": {"agree": 1, "disagree": 0}, "mean_difference": 9.45, "mean_absolute_difference_as_percent_of_the_mean_size": 37.3, "mean_absolute_difference_in_changes_between_members_as_percent_of_their_mean_size": 36.6}}}]}